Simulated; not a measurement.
{"formula": "KScSe4", "space_group": "P4/nbm", "property": "orbital make-up of the electronic states", "method": {"name": "r²SCAN+rVV10, with Löwdin's projections of the states", "program": "our DFT code", "known_error": "In our tests on 61 crystals, our DFT code and VASP agreed within 0.05 eV on a centre and 1 point on a share nine times in ten, but another choice of orbitals often changes a share by 10 to 60% of itself, and typically moves a centre by 0.1 eV, or by 0.3 for an early metal's d and 0.7 for a metal's p."}, "notes": ["Our DFT code projects the states on free atoms' orbitals, made orthogonal by Löwdin's method, and our own script averages over energy, so counts and shares are approximate.", "A shell's centre is the mean energy of the middle 80% of its filled states, over all its element's atoms, and its marks are the means around their 10% and 90% points. Its count includes its share of the bonds, so a formally empty shell has one too.", "Energies are from the valence-band top, and states are counted down to −17 eV. A shell may have gaps between its marks, so its centre is a mean and needn't be a level. Weight in a distant band can pull a mark far out, and the centre too.", "The shares of the highest filled and the lowest empty state are means over any states that are degenerate with them. Those within 0.3 eV can differ, since a flatter band nearby can outweigh that state.", "The rest of the states lies in shells that aren't named, such as most elements' outer s, or in no orbital, as between the atoms. Most metals' empty p shells aren't projected on, so their neighbours' counts and shares take in part of that weight.", "The d shell of Sc is wide enough to take in part of the neighbours' states, so its weight in the filled states can be too high.", "These states are calculated without spin–orbit coupling, which would split Se 4p."], "caution": "The crystal's structure or ground state is in some doubt; see the notes after the results.", "structure": {"origin_choice": 2, "cell": {"a": 6.066, "c": 8.042}, "sites": [["K", "2a", 0.25, 0.25, 0], ["Sc", "2b", 0.25, 0.25, 0.5], ["Se", "8m", 0.11, 0.89, 0.2995]], "relaxed_in": "r²SCAN+rVV10", "starting_structure": "a calculated one, made by putting other elements into a structure from the Materials Project or the Crystallography Open Database and relaxing it with the learned potential PET-OMat"}, "values": {"filled_shells": {"K 3p": {"electrons_per_atom": 6.0, "centre_eV": -14.5, "lower_mark_eV": -14.7, "upper_mark_eV": -14.4}, "Sc 3d": {"electrons_per_atom": 1.7, "centre_eV": null, "lower_mark_eV": null, "upper_mark_eV": -1.4}, "Se 4p": {"electrons_per_atom": 4.5, "centre_eV": -3.58, "lower_mark_eV": -6.4, "upper_mark_eV": -1.6}}, "shares_within_0.3_eV_of_the_valence_band_top_percent": {"Se 4p": 80, "Sc 3d": 19, "the rest": 1}, "shares_within_0.3_eV_of_the_conduction_band_bottom_percent": {"Se 4p": 51, "Sc 3d": 36, "the rest": 14}, "shares_of_the_highest_filled_state_percent": {"Se 4p": 80, "Sc 3d": 19}, "shares_of_the_lowest_empty_state_percent": {"Se 4p": 49, "Sc 3d": 36, "the rest": 16}}, "ground_state": {"method": "r²SCAN+rVV10", "program": "our DFT code", "energy_above_hull_meV_per_atom": 28, "magnetic_order": "none"}, "notes_on_the_results": {"notes": ["Part of Sc 3d lies far down, among the s bands, which pull its lower mark down to −9.4 eV, and can pull its centre too, which comes out at −3.13 eV, so neither is given as a value.", "The highest energy at which K 3p holds most of the states is −14.34 eV, and the next band begins 1.45 eV above that.", "The remaining notes are on the crystal's structure and ground state.", "In r²SCAN+rVV10, a gap as narrow as this crystal's is often half the real one, or less."]}, "run_times": {"this_property": ["Our DFT code, r²SCAN+rVV10 single point with density of states (12 atoms, 100 k-points, 567-point k-mesh for the density of states): 27 s on 16 vCPUs (Intel Xeon)."]}}